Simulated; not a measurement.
{"formula": "Ba3In2MoO9", "space_group": "P-3m1", "property": "phonon spectrum", "method": {"name": "harmonic phonons by finite displacements in r²SCAN", "program": "Our DFT code for the forces and phonopy 4.13 for the interpolation, with our own scripts for the force constants and sums", "known_error": "In our tests of r²SCAN, 11 of 136 crystals with a measured structure had an imaginary mode, and in 7 crystals whose lowest mode was at 20i to 73i cm⁻¹, VASP's lay within 9 cm⁻¹ of it."}, "notes": ["The force constants are from frozen waves at 4 distinct wavevectors, on a superlattice that is at least 11 Å across.", "The LO–TO splitting is from Born charges and ε∞ found by perturbation theory in our DFT code with r²SCAN.", "The zone's boundary is listed only where a wave doubles the cell.", "The dispersion's lines are in the reciprocal axes of the conventional cell, and run from Γ up to the wave that doubles the primitive cell. A point with * is interpolated, which is least sure for the lowest branches, and can make a real mode imaginary. At ζ = 0 the longitudinal modes have their shift for that direction.", "A negative frequency is an imaginary one.", "The remaining notes are on the crystal's structure and ground state.", "The gap in r²SCAN is typically 20 to 30% too narrow, by our tests."], "caution": "Some of these results are doubtful; see the notes after them.", "structure": {"cell": {"a": 5.888, "c": 7.204}, "sites": [["Ba", "1a", 0, 0, 0], ["Ba", "2d", "1/3", "2/3", 0.3145], ["In", "2d", "1/3", "2/3", 0.8326], ["Mo", "1b", 0, 0, 0.5], ["O", "3e", 0.5, 0, 0], ["O", "6i", 0.1552, 0.8448, 0.6521]], "relaxed_in": "r²SCAN", "starting_structure": "a calculated one from the Materials Project"}, "values": {"has_imaginary_modes": true, "most_imaginary_frequency_cm-1": -62, "most_imaginary_at": "A", "highest_frequency_cm-1": 790, "optical_frequencies_at_gamma_cm-1": [25, 92, 93, 93, 95, 95, 97, 111, 111, 117, 122, 122, 127, 127, 128, 157, 157, 194, 214, 214, 216, 216, 228, 233, 272, 279, 279, 339, 339, 390, 404, 404, 417, 494, 494, 535, 535, 581, 610, 610, 754, 789], "frequencies_at_zone_boundary_cm-1": {"A": [-62, 33, 33, 60, 60, 70, 70, 95, 102, 102, 107, 109, 120, 120, 133, 133, 143, 150, 156, 188, 188, 206, 206, 229, 249, 249, 253, 261, 261, 333, 333, 371, 404, 404, 412, 422, 508, 508, 525, 525, 610, 610, 725, 740, 790], "M": [70, 75, 79, 81, 81, 85, 86, 88, 98, 99, 128, 128, 132, 151, 157, 158, 170, 172, 179, 187, 204, 210, 220, 232, 236, 244, 271, 277, 277, 308, 361, 364, 387, 412, 426, 433, 494, 514, 515, 580, 600, 610, 726, 731, 779], "L": [79, 80, 82, 85, 86, 87, 90, 100, 111, 112, 120, 125, 129, 147, 148, 154, 158, 179, 184, 199, 203, 214, 218, 228, 234, 242, 259, 262, 272, 298, 359, 383, 386, 398, 428, 431, 492, 517, 536, 591, 596, 610, 694, 740, 781]}, "dispersion_cm-1": {"(ζ, 0, 0)": {"ζ = 0": [0, 0, 0, 25, 92, 93, 94, 95, 95, 97, 111, 117, 122, 122, 127, 127, 128, 129, 157, 194, 207, 214, 216, 216, 228, 233, 253, 272, 279, 301, 339, 390, 404, 404, 414, 417, 494, 530, 535, 535, 581, 610, 712, 753, 789], "ζ = 1/4*": [47, 50, 75, 82, 89, 90, 91, 92, 94, 98, 116, 123, 124, 133, 137, 151, 156, 156, 179, 181, 197, 208, 211, 216, 230, 250, 268, 274, 274, 306, 347, 373, 399, 413, 420, 424, 498, 511, 532, 560, 587, 610, 717, 744, 785], "ζ = 1/2": [70, 75, 79, 81, 81, 85, 86, 88, 98, 99, 128, 128, 132, 151, 157, 158, 170, 172, 179, 187, 204, 210, 220, 232, 236, 244, 271, 277, 277, 308, 361, 364, 387, 412, 426, 433, 494, 514, 515, 580, 600, 610, 726, 731, 779]}, "(ζ, ζ, 0)": {"ζ = 0": [0, 0, 0, 25, 92, 93, 94, 95, 95, 97, 111, 117, 122, 122, 127, 127, 128, 129, 157, 194, 207, 214, 216, 216, 228, 233, 253, 272, 279, 301, 339, 390, 404, 404, 414, 417, 494, 530, 535, 535, 581, 610, 712, 753, 789], "ζ = 1/3*": [74, 78, 78, 82, 84, 84, 96, 96, 101, 112, 129, 129, 132, 133, 133, 176, 176, 179, 202, 202, 203, 211, 211, 213, 258, 258, 271, 271, 280, 309, 358, 370, 370, 412, 432, 432, 478, 523, 523, 594, 594, 605, 727, 727, 778], "ζ = 1/2": [70, 75, 79, 81, 81, 85, 86, 88, 98, 99, 128, 128, 132, 151, 157, 158, 170, 172, 179, 187, 204, 210, 220, 232, 236, 244, 271, 277, 277, 308, 361, 364, 387, 412, 426, 433, 494, 514, 515, 580, 600, 610, 726, 731, 779]}, "(0, 0, ζ)": {"ζ = 0": [0, 0, 0, 25, 93, 93, 93, 95, 95, 97, 111, 111, 122, 122, 127, 127, 129, 135, 157, 157, 214, 214, 216, 216, 228, 229, 233, 279, 279, 339, 339, 379, 404, 404, 407, 417, 494, 494, 535, 535, 610, 610, 712, 754, 789], "ζ = 1/4*": [-44, 37, 37, 67, 76, 76, 84, 84, 95, 100, 100, 103, 115, 115, 133, 136, 136, 141, 174, 174, 195, 212, 212, 227, 227, 231, 247, 274, 274, 336, 336, 374, 404, 404, 409, 420, 500, 500, 531, 531, 610, 610, 717, 748, 790], "ζ = 1/2": [-62, 33, 33, 60, 60, 70, 70, 95, 102, 102, 107, 109, 120, 120, 133, 133, 143, 150, 156, 188, 188, 206, 206, 229, 249, 249, 253, 261, 261, 333, 333, 371, 404, 404, 412, 422, 508, 508, 525, 525, 610, 610, 725, 740, 790]}}, "density_of_states": {"bin_width_cm-1": 40, "percent_of_modes": [0, 7, 18, 12, 9, 10, 9, 3, 2, 5, 7, 0, 4, 3, 4, 3, 0, 2, 3, 2], "percent_imaginary": 0.1}, "mean_frequency_cm-1": null, "zero_point_energy_meV_per_atom": null, "vibrational_entropy_J_per_K_mol_atoms": null, "isochoric_heat_capacity_J_per_K_mol_atoms": null}, "ground_state": {"method": "r²SCAN", "program": "our DFT code", "energy_above_hull_meV_per_atom": 8, "magnetic_order": "none"}, "notes_on_the_results": {"notes": ["There are imaginary modes at 1 of the 4 wavevectors that were calculated. The lowest calculated mode is 62i cm⁻¹ at A. It has 100% of its kinetic energy on O, and moves the atoms mostly perpendicular to c. O moves furthest. So the crystal would distort at 0 K, unless zero-point motion prevents it. Heat can make such a structure stable, which harmonic phonons can't show.", "The optical frequencies at Γ are without the shift of the longitudinal modes, which takes none above the highest.", "The sums over the modes don't count as values, since they need every mode to be real. With every imaginary mode, which is 0.1% of all, taken as a real one of the same size, the sums over the zone give a mean frequency of 283 cm⁻¹, a zero-point energy of 52.6 meV per atom, and at 298 K an entropy of 26.0 and a heat capacity of 20.7 J/(K·mol of atoms). The lowest gap in the spectrum runs from 433 to 478 cm⁻¹.", "The remaining notes are on the crystal's structure and ground state.", "The crystal lies 8 meV per atom above another structure of this formula, one built by analogy with a form of Ba₃In₂WO₉, in space group Immm."]}, "run_times": {"this_property": ["Our DFT code, r²SCAN single point (15 atoms, 144 k-points): 23 s on 4 vCPUs (AMD EPYC).", "Our DFT code, r²SCAN single point, 56 runs: from 8 s (15 atoms, 144 k-points) to 54 s (30 atoms, 72 k-points) on 16 vCPUs (AMD EPYC), summing to 20 min.", "Our DFT code, r²SCAN DFPT permittivity and Born charges with their ground state (15 atoms, 100 k-points, further k-points of its own for the field's response): 16 s on 16 vCPUs (AMD EPYC).", "phonopy, phonon spectrum and thermal properties from given force constants (15 atoms): 4 s on 4 vCPUs (AMD EPYC).", "phonopy, phonon density of states from given force constants (15 atoms): 2 s on 4 vCPUs (AMD EPYC).", "phonopy, phonon dispersion from given force constants (15 atoms): 2 s on 4 vCPUs (AMD EPYC).", "Together these used 5.5 vCPU-hours."]}}